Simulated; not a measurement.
{"formula": "MoP5O15", "space_group": "P2_1/m", "property": "Bader charges", "method": {"name": "r²SCAN+U+rVV10 (U = 2.7 eV on Mo), with Bader's analysis of the density", "program": "our DFT code", "known_error": "In our tests on over 100 crystals, our DFT code's and VASP's mean charges of an element differed by 0.01 e in the median, and by about 0.3 e at most, in perchlorates, where our DFT code's match a calculation with all the electrons."}, "notes": ["Sites are numbered by element in the order of the structure's list, and are given only where an element's atoms differ by 0.05 e or more.", "A Bader charge is not an oxidation state: in a salt it's usually smaller, and in an alloy it also counts how the atoms share the space.", "Our own script averages the atoms' charges, and gives any maximum of the density on a bond between two like atoms of a non-metal or metalloid to those atoms.", "The remaining notes are on the crystal's structure and ground state.", "r²SCAN+U+rVV10 can choose the wrong magnetic order, or give one to a crystal that really has none."], "caution": "The crystal's structure or ground state is in some doubt; see the notes after the results.", "structure": {"cell": {"a": 5.188, "b": 13.663, "c": 8.725, "beta": 104.61}, "sites": [["Mo", "2a", 0, 0, 0], ["P", "2e", 0.0311, 0.25, 0.4834], ["P", "4f", 0.1552, 0.0743, 0.6747], ["P", "4f", 0.502, 0.1421, 0.9805], ["O", "2e", 0.3089, 0.25, 0.4609], ["O", "2e", 0.4526, 0.25, 0.0311], ["O", "2e", 0.8487, 0.25, 0.3198], ["O", "4f", 0.0148, 0.5302, 0.2224], ["O", "4f", 0.0281, 0.6617, 0.4134], ["O", "4f", 0.201, 0.6259, 0.9867], ["O", "4f", 0.28, 0.012, 0.5803], ["O", "4f", 0.3581, 0.0753, 0.0667], ["O", "4f", 0.3806, 0.1411, 0.7974]], "relaxed_in": "r²SCAN+U+rVV10 (U = 2.7 eV on Mo)", "starting_structure": "a calculated one from the Alexandria database"}, "values": {"mean_charges_e": {"Mo": 2.52, "P": 3.87, "O": -1.46}, "charges_of_unlike_sites_e": {"P1": 3.86, "P2": 3.84, "P3": 3.91, "O1": -1.16, "O2": -1.59, "O3": -1.14, "O4": -1.42, "O5": -1.58, "O6": -1.45, "O7": -1.46, "O8": -1.48, "O9": -1.6}, "mean_basin_volumes_Å3": {"Mo": 10.6, "P": 2.9, "O": 16.9}}, "ground_state": {"method": "r²SCAN+U+rVV10", "program": "our DFT code", "energy_above_hull_meV_per_atom": 112, "magnetic_order": "ferrimagnetic", "kind_of_order_is_decided_in_this_method": false}, "notes_on_the_results": {"notes": ["The basins leave out 7% of the cell, where the density is under 0.001 electrons per bohr³.", "The remaining notes are on the crystal's structure and ground state.", "The magnetic order is undecided, since the lowest states are too close to rank with confidence.", "The gap in r²SCAN+U+rVV10 may be too narrow, but a U on Mo or W can also open a gap in a crystal that is really a metal."]}, "run_times": {"this_property": ["Our DFT code, r²SCAN+U+rVV10 single point with Bader charges (42 atoms, 80 k-points, spin-polarised): 2.2 min on 16 vCPUs (Intel Xeon)."]}}